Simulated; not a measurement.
{"property": "capture of carriers at a defect's level", "host": "β-Si₃N₄", "formula": "Si3N4", "space_group": "P6_3/m", "defect": "a vacancy of N", "symbol": "v_N", "level": "(-2/-3)", "lies_on": "site 2 of N's 2 kinds (3 Si at a mean 1.74 Å in the crystal)", "series": ["Capture at the levels of v_N in β-Si₃N₄", "Capture at the (-2/-3) level of v_N in β-Si₃N₄, alone and with a neighbouring defect", "Capture at the (-2/-3) level of defects on a site of N in β-Si₃N₄", "Capture at the (-2/-3) level of a vacancy on an anion's site, in several hosts"], "method": "Every value is calculated by DFT, and not measured, in our plane-wave PAW DFT code. Each is under its method's name: the screened hybrid HSE06; DD-r²SCAN, which is r²SCAN with a share of 1/ε∞ = 0.248 of unscreened exact exchange; the middle-range hybrid HISS; or plain r²SCAN, whose gap is too narrow. The cell has 168 sites, on r²SCAN's lattice, with one mean-value k-point and smooth cutoffs centred on 480 eV (HSE06 and HISS) and 510 eV (DD-r²SCAN and r²SCAN). Each charge's start came from a search of many sites, shapes and spins in r²SCAN and HSE06, on an earlier build. HSE06 relaxed those starts. To find two states that a downhill path joins, one charge's structure is then given the other charge and relaxed. Each method relaxed both states at those spins, and followed each along the line through the minima, with closed shells kept unpolarised. Lower electronic states were searched for at both minima's structures, and not at the other points. The points take a looser SCF tolerance than the default, which moved a test's energy by under 0.2 meV. Where the carrier leaves its orbital on the defect, the difference of the two curves is extended as a straight line. Levels have Kumagai and Oba's correction (Phys. Rev. B 89, 195205), and count from that method's own band edges. The ions beyond the cell are added, as a second vibration that a point charge displaces, to the relaxation energies, Huang–Rhys factors, light, barriers and cross-sections. Cross-sections follow Alkauskas, Yan and Van de Walle (Phys. Rev. B 90, 075202), on each method's anharmonic curves. All take HSE06's electron–phonon coupling with the bands within 26 meV of the edge, uncorrected for the cell's charge, and a point charge's Sommerfeld factor at HSE06's harmonic mean mass. That analysis is by our own code. There is no spin–orbit coupling, dispersion term, vibrational entropy or narrowing of the gap by vibrations.", "lab_check": {"result": "This kind missed most of the marks that were set before it was compared with measurements. Only its levels passed. The figures are HSE06's, mostly for Si, Ge and GaN, and no gate oxide or silicon nitride was checked.", "levels": "Passed in HSE06 and DD-r²SCAN, and missed in the other two. 55 of 57 were found, and missed by 0.13 eV on average (10% of the gap), and by up to 0.67. DD-r²SCAN's missed by 0.13, HISS's by 0.18 and r²SCAN's by 0.28. Differences within a host missed by 0.14 eV, which is 90% of their mean size, though those over 0.2 eV had the right sign in 93% of pairs. The only three in oxides (Ga₂O₃ and ZnO) were all about 0.4 eV too shallow (34 to 71% of their depth). HSE06's gaps of GaN and AlN are 8% too narrow, and the other hybrids' 5 to 16% too wide. Oxides' gaps may be further off.", "relaxation_energies": "Missed. 20 were too large by 0.17 eV on average (53% of the measured mean), as an offset and not a factor, and the other hybrids' were larger still. In GaN about 0.07 eV of that comes from how the measured ones are defined. Changes within a host were good to 28%, and those over 0.1 eV had the right sign in 96% of pairs. Ten phonon energies were 37% too low, largely as they leave out the ions beyond the cell.", "light": "Missed. All 16 energies were too low, by 0.45 eV on average (17%; DD-r²SCAN's missed by 12% and HISS's by 11%) and by up to 1.3 in ZnO, though changes over 0.2 eV within a host all had the right sign. Ten widths in GaN were within 11% on average, but their order was unreliable.", "cross_sections": "Missed badly. 30 of 44 got a value. The 16 that release under three times their relaxation energy were off by a median factor of 10, and by up to 10⁵. The other 14 were off by a median factor of about 6,000, and by up to 10¹⁰ or more, nearly all too low, as were all 7 at attractive centres.", "barriers": "Missed. The cross-sections' own had a value for only 11, which missed by 0.02 eV on average, or as much as their size. Of the 16 classical barriers on the curves, 8 were under 0.1 eV, and the rest were 0.12 to 2.3 eV. So a high barrier or a small cross-section here doesn't show that the real capture is slow."}, "known_error": "A random sample, of 69 levels of 25 defects, was repeated in HSE06 in a cell about twice as large, at one k-point. In gaps over 2 eV the levels moved by 0.3% of the gap on average, the relaxation energies by 1.5% of their mean and the barriers by 5% of theirs. In narrower gaps those were 1.3%, 7% and 27%, the last mostly in a few cases. Cross-sections typically moved under twofold, but at worst by over 10⁵ (in Ge). By the later, fuller set of those repeats, about one in nine distances between the minima, and one in seven Huang–Rhys factors, moved by 10% or more. Searching 26 crossings in all coordinates changed their barriers by about 20% of their mean, and lowered 5 by over 0.1 eV. In a small cell, VASP's HSE06 repeated 172 sums of the two relaxation energies to 0.3% of their mean in the wider gaps, and to 0.5% in the narrower. In one more it ended in another electronic state, and was 55% higher. A barrier that rests on an extended curve is rough. Searching 61 defects again, with three times the random moves, found a lower state at 7 of their 183 stable charges (4%).", "definitions": "Q is the mass-weighted distance along the straight line from the higher charge's minimum (x = 0) to the lower's (x = 1). A charge's relaxation energy is its energy at the other's structure above its own minimum. Its phonon energy is from the cell's curvature along Q about that minimum, and its Huang–Rhys factor counts the phonons in its relaxation. A barrier on the curves is the least classical energy at which the two states meet, with the carrier at its band's edge. Tunnelling or a crossing off the line can make a real activation energy far lower, and a repulsive centre's field adds to it. Marcus's is (released − λ)²/4λ, for the mean relaxation energy λ, where the two are within twofold. A capture is inverted if it releases more than the final charge's relaxation energy. Light's energies are vertical ones, between the level and that band's edge. They're given where they lie in the gap and both charges keep the carrier on the defect, and don't show that it glows. A width is at half height, for a Gaussian. It takes one vibration along the line for all those in the cell, and so is narrower than they would give wherever soft and stiff ones both take part. A cross-section is for direct capture by many phonons alone, into one final structure, and is the coefficient over √(3kT/m), with the density-of-states mass. It leaves out capture through excited or hydrogen-like states, other vibrations, Auger capture and light, so a real one can be far larger. The carrier is taken to be in its band, though many oxides trap holes by themselves. A host's atom between the sites, with an empty site beside it, has sometimes just swung aside by about 1 Å, with its bonds whole. A small v is a vacancy.", "notes_with_values_in_HSE06_unless_they_name_another_method": ["Some of these results are doubtful; see the notes after them."], "band_gap_eV": {"HSE06": 5.77, "DD-r²SCAN": 6.95, "HISS": 6.62, "r²SCAN": 4.99}, "level_above_valence_band_eV": {"HSE06": 5.39, "DD-r²SCAN": 6.13, "HISS": 6.09, "r²SCAN": 4.81}, "distance_between_the_minima_u½Å": {"HSE06": 1.67, "DD-r²SCAN": 1.62, "HISS": 1.65, "r²SCAN": 1.62}, "longest_move_of_an_atom_Å": {"HSE06": 0.15, "DD-r²SCAN": 0.15, "HISS": 0.16, "r²SCAN": 0.14}, "part_of_each_relaxation_energy_from_ions_beyond_the_cell_eV": 0.21, "states": [{"charge": -2, "net_spin_μB": 1, "structure_in_HSE06": "A 3-fold site of N is empty. Of the host's other atoms, these have drawn together: Si–Si from 3.05 to 2.47 Å and Si–Si from 3.05 to 2.48 Å.", "relaxation_energy_eV": {"HSE06": 1.04, "DD-r²SCAN": 1.09, "HISS": 1.14, "r²SCAN": 1.0}, "phonon_energy_meV": {"HSE06": 48, "DD-r²SCAN": 52, "HISS": 52, "r²SCAN": 49}, "Huang_Rhys_factor": {"HSE06": 19.0, "DD-r²SCAN": 19.0, "HISS": 19.0, "r²SCAN": 18.0}}, {"charge": -3, "net_spin_μB": 0, "structure_in_HSE06": "A 3-fold site of N is empty. Of the host's other atoms, these have drawn together: Si–Si from 3.05 to 2.46 Å and Si–Si from 3.05 to 2.48 Å.", "relaxation_energy_eV": {"HSE06": 0.91, "DD-r²SCAN": 0.96, "HISS": 1.01, "r²SCAN": 0.86}, "phonon_energy_meV": {"HSE06": 50, "DD-r²SCAN": 52, "HISS": 54, "r²SCAN": 49}, "Huang_Rhys_factor": {"HSE06": 16.0, "DD-r²SCAN": 16.0, "HISS": 16.0, "r²SCAN": 15.0}}], "electron_capture": {"reaction": "v_N(-2) + e⁻ → v_N(-3)", "centre": "repulsive", "energy_released_eV": {"HSE06": 0.38, "DD-r²SCAN": 0.83, "HISS": 0.54, "r²SCAN": 0.17}, "barrier_on_the_curves_eV": {"HSE06": 0.09, "DD-r²SCAN": 0.01, "HISS": 0.06}, "Marcus's_barrier_eV": {"HSE06": 0.09, "DD-r²SCAN": 0.01, "HISS": 0.07, "r²SCAN": 0.15}, "absorbed_light_that_frees_the_carrier_eV": {"HSE06": 1.42, "DD-r²SCAN": 1.92, "HISS": 1.68, "r²SCAN": 1.17}, "doubts_on_the_cross_section": "A point charge overstates the repulsion of so heavy or weakly screened a carrier.", "direct_multiphonon_cross_section_at_300_K_cm²": {"HSE06": 8.7e-22, "DD-r²SCAN": 1.3e-20, "HISS": 2e-21, "r²SCAN": 6.8e-23}, "its_range_among_the_hybrids_in_decades": 1.2, "in_HSE06": {"coupling_eV_per_u½Å": 0.017, "coupling_taken_at": "v_N(-3)", "Sommerfeld_factor_at_300_K": 1.1e-05, "coefficient_at_300_K_cm³_per_s": 1.2e-14, "cross_section_cm²": {"150 K": 1.7e-23, "450 K": 6.3e-21}, "its_activation_energy_near_300_K_eV": 0.14}}, "hole_capture": {"reaction": "v_N(-3) + h⁺ → v_N(-2)", "centre": "attractive", "energy_released_eV": {"HSE06": 5.39, "DD-r²SCAN": 6.13, "HISS": 6.09, "r²SCAN": 4.81}, "barrier_rests_on_an_extended_curve_in": "HSE06, DD-r²SCAN, HISS and r²SCAN", "barrier_on_the_curves_eV": {"HSE06": "over 2.5", "DD-r²SCAN": "over 2.5", "HISS": "over 2.5", "r²SCAN": "over 2.5"}, "Marcus's_barrier_eV": {"HSE06": "over 2.5", "DD-r²SCAN": "over 2.5", "HISS": "over 2.5", "r²SCAN": "over 2.5"}, "emitted_light_eV": {"HSE06": 4.34, "DD-r²SCAN": 5.03, "HISS": 4.94, "r²SCAN": 3.82}, "its_width_at_0_K_eV": {"HSE06": 0.63, "DD-r²SCAN": 0.65, "HISS": 0.66, "r²SCAN": 0.62}, "doubts_on_the_cross_section": "In HSE06 the capture releases over three times its relaxation energy, where one vibration gives far too little, and other routes usually take over. An attractive centre often captures much faster through its hydrogen-like states.", "direct_multiphonon_cross_section_at_300_K_cm²": {"HSE06": "under 1e-24", "DD-r²SCAN": "under 1e-24", "HISS": "under 1e-24", "r²SCAN": "under 1e-24"}, "in_HSE06": {"coupling_eV_per_u½Å": 0.0041, "coupling_taken_at": "v_N(-2)", "Sommerfeld_factor_at_300_K": 62.0}}, "agreement_between_methods": {"the_level_lies": {"in the gap's upper half": "HSE06, DD-r²SCAN, HISS and r²SCAN"}, "the_lower_barrier_on_the_curves_is": {"the electron's": "HSE06, DD-r²SCAN, HISS and r²SCAN"}, "the_electron's_capture_is": {"not inverted": "HSE06, DD-r²SCAN, HISS and r²SCAN"}, "the_hole's_capture_is": {"inverted": "HSE06, DD-r²SCAN, HISS and r²SCAN"}, "range_of_λ_among_the_hybrids_as_percent_of_its_mean": 10}, "atoms_in_HSE06": {"orbital_that_takes_the_carrier": "By Löwdin's projections at x = 0.5 and one k-point, which can make like atoms differ, it has 25% on Si1 (mostly p), 19% on Si2 (mostly p), 19% on Si3 (mostly p) and 6% on N3 (mostly p), and 2% on the half of the atoms that is furthest from the defect.", "bonds_and_near_distances_that_change_most_Å_from_-2_to_-3": ["Si2–Si3 2.782 → 2.505", "Si2–N9 1.790 → 1.878", "Si3–N8 1.790 → 1.876", "N2–Si1 1.911 → 1.958", "Si1–N1 1.910 → 1.948", "Si2–N4 1.810 → 1.844", "Si3–N5 1.809 → 1.840"], "shortest_distances_between_a_vacancy's_neighbours_Å": ["Si–Si 2.47 → 2.46 (3.05 in the perfect crystal)", "Si–Si 2.48 → 2.48 (3.05 in the perfect crystal)", "Si–Si 2.78 → 2.51 (2.91 in the perfect crystal)"], "columns": "atom | place at x = 0, in Å from the defect's middle | move to x = 1, in Å | moments at x = 0 and 1, in μB | Bader charges likewise", "nearest_atoms": ["Si1 | -1.13 0.61 0.00 | 0.00 0.11 0.00 | 0.20 0.00 | 2.04 1.63", "Si2 | 0.66 -0.38 -1.39 | 0.00 -0.05 0.14 | 0.18 0.00 | 1.86 1.73", "Si3 | 0.67 -0.37 1.39 | 0.01 -0.04 -0.14 | 0.18 0.00 | 1.86 1.73", "N1 | -2.33 0.16 1.42 | -0.03 0.03 -0.01 | 0.01 0.00 | -2.36 -2.36", "N2 | -2.33 0.17 -1.42 | -0.05 0.04 0.00 | 0.01 0.00 | -2.36 -2.36", "N3 | -1.33 2.43 0.00 | -0.05 0.09 0.00 | 0.06 0.00 | -2.40 -2.42", "N4 | 2.36 0.25 -1.46 | 0.00 0.00 0.01 | 0.01 0.00 | -2.38 -2.37", "N5 | 2.36 0.25 1.46 | 0.01 0.01 0.00 | 0.01 0.00 | -2.38 -2.38", "N6 | 0.99 -2.17 1.48 | 0.04 -0.05 0.03 | 0.05 0.00 | -2.39 -2.40", "N7 | 0.99 -2.17 -1.48 | 0.04 -0.05 -0.02 | 0.05 0.00 | -2.39 -2.40", "N8 | 0.01 -0.03 3.02 | 0.01 -0.04 -0.04 | 0.00 0.00 | -2.41 -2.40", "N9 | 0.00 -0.02 -3.02 | 0.00 -0.04 0.05 | 0.00 0.00 | -2.41 -2.40"]}, "curves_in_HSE06": {"columns": "x | Q in u½Å | the cell's energy in eV above its own minimum, of v_N(-2) | of v_N(-3). Brackets mark a point that the curve leaves out, as one charge's electrons are changing their state there or before it, and a dash one that wasn't obtained.", "points": ["-2.24 | -3.74 | 2.633 | –", "-1.84 | -3.08 | 1.707 | –", "-0.92 | -1.54 | 0.497 | (1.929)", "-0.42 | -0.70 | 0.128 | 1.269", "0.00 | 0.00 | 0.000 | 0.703", "0.25 | 0.42 | 0.050 | 0.415", "0.50 | 0.84 | 0.204 | 0.192", "0.75 | 1.25 | 0.464 | 0.050", "1.00 | 1.67 | 0.835 | 0.000", "1.42 | 2.38 | (1.527) | 0.157", "1.81 | 3.03 | – | 0.621", "2.20 | 3.68 | – | 1.423", "2.58 | 4.32 | – | 2.629"]}, "host_crystal": {"primitive_cell_Å": ["0.0000 0.0000 -2.9061", "3.8027 -6.5865 0.0000", "-7.6055 0.0000 0.0000"], "supercell_matrix": [[0, 2, 1], [0, 1, -1], [-4, -1, 0]], "nearest_image_Å": 13.2, "means_over_directions_in_r²SCAN": {"optical_permittivity": 4.02, "static_permittivity": 7.75, "mean_longitudinal_optical_phonon_meV": 130}, "masses_of_one_band_and_valley_in_HSE06": {"electron": {"density_of_states": 0.71, "harmonic_mean": 0.47}, "hole": {"density_of_states": 1.0, "harmonic_mean": 0.96}}}, "notes_on_the_results": {"notes_with_values_in_HSE06_unless_they_name_another_method": ["At the other charge's structure v_N(-3) has a lower electronic state than the one whose values are given: by 0.15 eV in DD-r²SCAN (net spin 0 μB), 0.08 eV in HISS (net spin 0 μB) and 0.13 eV in r²SCAN (net spin 0 μB)."]}, "run_times": ["HSE06 relaxation and search for lower electronic states in our DFT code, 3 runs (167 atoms): 19 to 28 s each on one H200.", "HSE06 in our DFT code: both charges' relaxations, the points of both curves, and the searches for lower electronic states (167 atoms): 121 s on one H200.", "HSE06 relaxation of the perfect supercell, and band edges in the primitive cell, in our DFT code (168 atoms): 27 s on one H200.", "HSE06 electron–phonon couplings with the band edges in our DFT code (167 atoms): 83 s on one H200.", "DD-r²SCAN in our DFT code: both charges' relaxations, the points of both curves, and the searches for lower electronic states (167 atoms): 208 s on one H200.", "DD-r²SCAN relaxation of the perfect supercell, and band edges in the primitive cell, in our DFT code (168 atoms): 17 s on one H200.", "HISS in our DFT code: both charges' relaxations, the points of both curves, and the searches for lower electronic states (167 atoms): 194 s on one H200.", "HISS relaxation of the perfect supercell, and band edges in the primitive cell, in our DFT code (168 atoms): 37 s on one H200.", "r²SCAN in our DFT code: both charges' relaxations, the points of both curves, and the searches for lower electronic states (167 atoms): 457 s on 32 vCPUs (AMD EPYC).", "r²SCAN relaxation of the perfect supercell, and band edges in the primitive cell, in our DFT code (168 atoms): 12 s on 32 vCPUs (AMD EPYC)."]}